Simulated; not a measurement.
{"series": "A molecule breaks one of a surface atom's bonds (the etchant: HX; the proton's relay: none; the surface: Ge(100)-(2×1), with one H on each dimer atom; the site: 1; the bond: to *Ge (a back bond); the atom's end groups: X; the atom's bonds to the solid: 3)", "what_changes": "the halogen X", "about": "These values are gathered from the members' own records, and the series may have further members that aren't given here. A pair of members is compared in the methods that have both. The methods disagree on it if two put it in opposite orders, each by more than any stated margin, and it's otherwise too close to tell if one is within that margin. Signs are counted likewise. A percentage is null where the mean size is within the margin. Agreement between methods doesn't show that they're right.", "quantities": [{"quantity": "the barrier from the lowest earlier minimum on the surface to the saddle, in eV", "methods_and_checks": [{"for": ["F", "Cl", "I"], "about": "Plane-wave PAW DFT on slabs in VASP 6.6.1, with no zero-point terms. A learned potential proposed the structures, r²SCAN+rVV10 converged them, and any other method is a single point on those. Where 17 saddles from the same search were set against experiments, mostly for small molecules on silicon and metals, r²SCAN+rVV10's energy from the gas was off by 0.38 eV on average (70% of their mean size), and too low in 16. Against seven measured activation energies of eliminations from silanes, halodisilanes and germanes in the gas, r²SCAN+rVV10 with zero-point terms was off by 0.18 eV on average (8%), and missed our mark on the changes between like reactions (0.28 eV off, or about 100% of their mean size). On those molecules ωB97M-V (7%) and CCSD(T) (5%) met our marks. The highest step of one atom's removal didn't predict the measured activation energies of eight whole etches of Si and SiO₂, and missed our mark. Three of those, all by halogens or their atoms, had a stage for which no path to a stable product was found, and the other five were off by 0.8 eV on average (about 80%). These checks, and any counts of repeated searches, are from calculations in our DFT code, another code. The quickest 26 of 28 steps that were searched afresh in both codes had the same sort of outcome, though in one a search found only a part of the path. Their r²SCAN+rVV10 barriers and other energies differed by a mean 0.018 eV (under 2%), and by at most 0.05 eV but for two reaction energies (0.13 and 0.28 eV), whose searches probably found different products. The other 2 weren't compared. RPBE has no dispersion term, so can put a state that dispersion binds, as it does a large adsorbed molecule, far too high. The methods' agreement is therefore also counted without it. A value “on a cluster” is a hybrid's on the slab, corrected to the named method on a cluster that is cut from it, and so isn't independent of that hybrid's."}, {"for": ["Br"], "about": "Plane-wave PAW DFT on slabs in VASP 6.6.1, with no zero-point terms. A learned potential proposed the structures, r²SCAN+rVV10 converged them, and any other method is a single point on those. Where 17 saddles from the same search were set against experiments, mostly for small molecules on silicon and metals, r²SCAN+rVV10's energy from the gas was off by 0.38 eV on average (70% of their mean size), and too low in 16. Against seven measured activation energies of eliminations from silanes, halodisilanes and germanes in the gas, r²SCAN+rVV10 with zero-point terms was off by 0.18 eV on average (8%), and missed our mark on the changes between like reactions (0.28 eV off, or about 100% of their mean size). On those molecules ωB97M-V (7%) and CCSD(T) (5%) met our marks. The highest step of one atom's removal didn't predict the measured activation energies of eight whole etches of Si and SiO₂, and missed our mark. Three of those, all by halogens or their atoms, had a stage for which no path to a stable product was found, and the other five were off by 0.8 eV on average (about 80%). These checks, and any counts of repeated searches, are from calculations in our DFT code, another code. The quickest 26 of 28 steps that were searched afresh in both codes had the same sort of outcome, though in one a search found only a part of the path. Their r²SCAN+rVV10 barriers and other energies differed by a mean 0.018 eV (under 2%), and by at most 0.05 eV but for two reaction energies (0.13 and 0.28 eV), whose searches probably found different products. The other 2 weren't compared. RPBE has no dispersion term, so can put a state that dispersion binds, as it does a large adsorbed molecule, far too high. The methods' agreement is therefore also counted without it."}], "members": [{"member": "F", "r²SCAN+rVV10": 1.7, "HSE06-D3(BJ)": 1.87, "rev-vdW-DF2": 1.63, "RPBE": 1.71, "ωB97M-V on a cluster": 1.93}, {"member": "Cl", "r²SCAN+rVV10": 1.53, "HSE06-D3(BJ)": 1.65, "rev-vdW-DF2": 1.42, "RPBE": 1.72, "ωB97M-V on a cluster": 1.75}, {"member": "Br", "note": "No path was found."}, {"member": "I", "r²SCAN+rVV10": 1.17, "HSE06-D3(BJ)": 1.23, "rev-vdW-DF2": 1.07, "RPBE": 1.58, "ωB97M-V on a cluster": 1.33}], "agreement": {"margin": 0.03, "all methods but RPBE and ωB97M-V on a cluster": {"on_each_member's_sign": {"agree": 3, "disagree": 0}, "on_each_pair's_order": {"agree": 3, "disagree": 0}}, "all methods": {"on_each_member's_sign": {"agree": 3, "disagree": 0}, "on_each_pair's_order": {"agree": 2, "disagree": 0, "too_close_to_tell": 1}}, "HSE06-D3(BJ) against r²SCAN+rVV10": {"on_each_member's_sign": {"agree": 3, "disagree": 0}, "on_each_pair's_order": {"agree": 3, "disagree": 0}, "mean_difference": 0.117, "mean_absolute_difference_as_percent_of_the_mean_size": 8.0, "mean_absolute_difference_in_changes_between_members_as_percent_of_their_mean_size": 20.8}, "rev-vdW-DF2 against r²SCAN+rVV10": {"on_each_member's_sign": {"agree": 3, "disagree": 0}, "on_each_pair's_order": {"agree": 3, "disagree": 0}, "mean_difference": -0.0933, "mean_absolute_difference_as_percent_of_the_mean_size": 6.4, "mean_absolute_difference_in_changes_between_members_as_percent_of_their_mean_size": 7.5}, "RPBE against r²SCAN+rVV10": {"on_each_member's_sign": {"agree": 3, "disagree": 0}, "on_each_pair's_order": {"agree": 2, "disagree": 0, "too_close_to_tell": 1}, "mean_difference": 0.203, "mean_absolute_difference_as_percent_of_the_mean_size": 13.9, "mean_absolute_difference_in_changes_between_members_as_percent_of_their_mean_size": 75.5}, "ωB97M-V on a cluster against r²SCAN+rVV10": {"on_each_member's_sign": {"agree": 3, "disagree": 0}, "on_each_pair's_order": {"agree": 3, "disagree": 0}, "mean_difference": 0.203, "mean_absolute_difference_as_percent_of_the_mean_size": 13.9, "mean_absolute_difference_in_changes_between_members_as_percent_of_their_mean_size": 13.2}}}, {"quantity": "the largest rise on the whole way from the reactants to the products, any desorption included, in eV", "methods_and_checks": [{"for": ["F", "Cl", "I"], "about": "Plane-wave PAW DFT on slabs in VASP 6.6.1, with no zero-point terms. A learned potential proposed the structures, r²SCAN+rVV10 converged them, and any other method is a single point on those. Where 17 saddles from the same search were set against experiments, mostly for small molecules on silicon and metals, r²SCAN+rVV10's energy from the gas was off by 0.38 eV on average (70% of their mean size), and too low in 16. Against seven measured activation energies of eliminations from silanes, halodisilanes and germanes in the gas, r²SCAN+rVV10 with zero-point terms was off by 0.18 eV on average (8%), and missed our mark on the changes between like reactions (0.28 eV off, or about 100% of their mean size). On those molecules ωB97M-V (7%) and CCSD(T) (5%) met our marks. The highest step of one atom's removal didn't predict the measured activation energies of eight whole etches of Si and SiO₂, and missed our mark. Three of those, all by halogens or their atoms, had a stage for which no path to a stable product was found, and the other five were off by 0.8 eV on average (about 80%). These checks, and any counts of repeated searches, are from calculations in our DFT code, another code. The quickest 26 of 28 steps that were searched afresh in both codes had the same sort of outcome, though in one a search found only a part of the path. Their r²SCAN+rVV10 barriers and other energies differed by a mean 0.018 eV (under 2%), and by at most 0.05 eV but for two reaction energies (0.13 and 0.28 eV), whose searches probably found different products. The other 2 weren't compared. RPBE has no dispersion term, so can put a state that dispersion binds, as it does a large adsorbed molecule, far too high. The methods' agreement is therefore also counted without it. A value “on a cluster” is a hybrid's on the slab, corrected to the named method on a cluster that is cut from it, and so isn't independent of that hybrid's."}, {"for": ["Br"], "about": "Plane-wave PAW DFT on slabs in VASP 6.6.1, with no zero-point terms. A learned potential proposed the structures, r²SCAN+rVV10 converged them, and any other method is a single point on those. Where 17 saddles from the same search were set against experiments, mostly for small molecules on silicon and metals, r²SCAN+rVV10's energy from the gas was off by 0.38 eV on average (70% of their mean size), and too low in 16. Against seven measured activation energies of eliminations from silanes, halodisilanes and germanes in the gas, r²SCAN+rVV10 with zero-point terms was off by 0.18 eV on average (8%), and missed our mark on the changes between like reactions (0.28 eV off, or about 100% of their mean size). On those molecules ωB97M-V (7%) and CCSD(T) (5%) met our marks. The highest step of one atom's removal didn't predict the measured activation energies of eight whole etches of Si and SiO₂, and missed our mark. Three of those, all by halogens or their atoms, had a stage for which no path to a stable product was found, and the other five were off by 0.8 eV on average (about 80%). These checks, and any counts of repeated searches, are from calculations in our DFT code, another code. The quickest 26 of 28 steps that were searched afresh in both codes had the same sort of outcome, though in one a search found only a part of the path. Their r²SCAN+rVV10 barriers and other energies differed by a mean 0.018 eV (under 2%), and by at most 0.05 eV but for two reaction energies (0.13 and 0.28 eV), whose searches probably found different products. The other 2 weren't compared. RPBE has no dispersion term, so can put a state that dispersion binds, as it does a large adsorbed molecule, far too high. The methods' agreement is therefore also counted without it."}], "members": [{"member": "F", "r²SCAN+rVV10": 1.7, "HSE06-D3(BJ)": 1.87, "rev-vdW-DF2": 1.63, "RPBE": 1.71, "ωB97M-V on a cluster": 1.93}, {"member": "Cl", "r²SCAN+rVV10": 1.53, "HSE06-D3(BJ)": 1.65, "rev-vdW-DF2": 1.42, "RPBE": 1.84, "ωB97M-V on a cluster": 1.75}, {"member": "Br", "note": "No path was found."}, {"member": "I", "r²SCAN+rVV10": 1.17, "HSE06-D3(BJ)": 1.23, "rev-vdW-DF2": 1.07, "RPBE": 1.58, "ωB97M-V on a cluster": 1.33}], "agreement": {"margin": 0.03, "all methods but RPBE and ωB97M-V on a cluster": {"on_each_member's_sign": {"agree": 3, "disagree": 0}, "on_each_pair's_order": {"agree": 3, "disagree": 0}}, "all methods": {"on_each_member's_sign": {"agree": 3, "disagree": 0}, "on_each_pair's_order": {"agree": 2, "disagree": 1}}, "HSE06-D3(BJ) against r²SCAN+rVV10": {"on_each_member's_sign": {"agree": 3, "disagree": 0}, "on_each_pair's_order": {"agree": 3, "disagree": 0}, "mean_difference": 0.117, "mean_absolute_difference_as_percent_of_the_mean_size": 8.0, "mean_absolute_difference_in_changes_between_members_as_percent_of_their_mean_size": 20.8}, "rev-vdW-DF2 against r²SCAN+rVV10": {"on_each_member's_sign": {"agree": 3, "disagree": 0}, "on_each_pair's_order": {"agree": 3, "disagree": 0}, "mean_difference": -0.0933, "mean_absolute_difference_as_percent_of_the_mean_size": 6.4, "mean_absolute_difference_in_changes_between_members_as_percent_of_their_mean_size": 7.5}, "RPBE against r²SCAN+rVV10": {"on_each_member's_sign": {"agree": 3, "disagree": 0}, "on_each_pair's_order": {"agree": 2, "disagree": 1}, "mean_difference": 0.243, "mean_absolute_difference_as_percent_of_the_mean_size": 16.6, "mean_absolute_difference_in_changes_between_members_as_percent_of_their_mean_size": 75.5}, "ωB97M-V on a cluster against r²SCAN+rVV10": {"on_each_member's_sign": {"agree": 3, "disagree": 0}, "on_each_pair's_order": {"agree": 3, "disagree": 0}, "mean_difference": 0.203, "mean_absolute_difference_as_percent_of_the_mean_size": 13.9, "mean_absolute_difference_in_changes_between_members_as_percent_of_their_mean_size": 13.2}}}, {"quantity": "the saddle's energy from the gas, in eV", "methods_and_checks": [{"for": ["F", "Cl", "I"], "about": "Plane-wave PAW DFT on slabs in VASP 6.6.1, with no zero-point terms. A learned potential proposed the structures, r²SCAN+rVV10 converged them, and any other method is a single point on those. Where 17 saddles from the same search were set against experiments, mostly for small molecules on silicon and metals, r²SCAN+rVV10's energy from the gas was off by 0.38 eV on average (70% of their mean size), and too low in 16. Against seven measured activation energies of eliminations from silanes, halodisilanes and germanes in the gas, r²SCAN+rVV10 with zero-point terms was off by 0.18 eV on average (8%), and missed our mark on the changes between like reactions (0.28 eV off, or about 100% of their mean size). On those molecules ωB97M-V (7%) and CCSD(T) (5%) met our marks. The highest step of one atom's removal didn't predict the measured activation energies of eight whole etches of Si and SiO₂, and missed our mark. Three of those, all by halogens or their atoms, had a stage for which no path to a stable product was found, and the other five were off by 0.8 eV on average (about 80%). These checks, and any counts of repeated searches, are from calculations in our DFT code, another code. The quickest 26 of 28 steps that were searched afresh in both codes had the same sort of outcome, though in one a search found only a part of the path. Their r²SCAN+rVV10 barriers and other energies differed by a mean 0.018 eV (under 2%), and by at most 0.05 eV but for two reaction energies (0.13 and 0.28 eV), whose searches probably found different products. The other 2 weren't compared. RPBE has no dispersion term, so can put a state that dispersion binds, as it does a large adsorbed molecule, far too high. The methods' agreement is therefore also counted without it. A value “on a cluster” is a hybrid's on the slab, corrected to the named method on a cluster that is cut from it, and so isn't independent of that hybrid's."}, {"for": ["Br"], "about": "Plane-wave PAW DFT on slabs in VASP 6.6.1, with no zero-point terms. A learned potential proposed the structures, r²SCAN+rVV10 converged them, and any other method is a single point on those. Where 17 saddles from the same search were set against experiments, mostly for small molecules on silicon and metals, r²SCAN+rVV10's energy from the gas was off by 0.38 eV on average (70% of their mean size), and too low in 16. Against seven measured activation energies of eliminations from silanes, halodisilanes and germanes in the gas, r²SCAN+rVV10 with zero-point terms was off by 0.18 eV on average (8%), and missed our mark on the changes between like reactions (0.28 eV off, or about 100% of their mean size). On those molecules ωB97M-V (7%) and CCSD(T) (5%) met our marks. The highest step of one atom's removal didn't predict the measured activation energies of eight whole etches of Si and SiO₂, and missed our mark. Three of those, all by halogens or their atoms, had a stage for which no path to a stable product was found, and the other five were off by 0.8 eV on average (about 80%). These checks, and any counts of repeated searches, are from calculations in our DFT code, another code. The quickest 26 of 28 steps that were searched afresh in both codes had the same sort of outcome, though in one a search found only a part of the path. Their r²SCAN+rVV10 barriers and other energies differed by a mean 0.018 eV (under 2%), and by at most 0.05 eV but for two reaction energies (0.13 and 0.28 eV), whose searches probably found different products. The other 2 weren't compared. RPBE has no dispersion term, so can put a state that dispersion binds, as it does a large adsorbed molecule, far too high. The methods' agreement is therefore also counted without it."}], "members": [{"member": "F", "r²SCAN+rVV10": 1.14, "HSE06-D3(BJ)": 1.38, "rev-vdW-DF2": 1.12, "RPBE": 1.51, "ωB97M-V on a cluster": 1.42}, {"member": "Cl", "r²SCAN+rVV10": 1.22, "HSE06-D3(BJ)": 1.32, "rev-vdW-DF2": 1.11, "RPBE": 1.84, "ωB97M-V on a cluster": 1.47}, {"member": "Br", "note": "No path was found."}, {"member": "I", "r²SCAN+rVV10": 0.97, "HSE06-D3(BJ)": 0.93, "rev-vdW-DF2": 0.83, "RPBE": 1.58, "ωB97M-V on a cluster": 1.09}], "agreement": {"margin": 0.03, "all methods but RPBE and ωB97M-V on a cluster": {"on_each_member's_sign": {"agree": 3, "disagree": 0}, "on_each_pair's_order": {"agree": 2, "disagree": 1}}, "all methods": {"on_each_member's_sign": {"agree": 3, "disagree": 0}, "on_each_pair's_order": {"agree": 1, "disagree": 2}}, "HSE06-D3(BJ) against r²SCAN+rVV10": {"on_each_member's_sign": {"agree": 3, "disagree": 0}, "on_each_pair's_order": {"agree": 2, "disagree": 1}, "mean_difference": 0.1, "mean_absolute_difference_as_percent_of_the_mean_size": 11.4, "mean_absolute_difference_in_changes_between_members_as_percent_of_their_mean_size": 112.0}, "rev-vdW-DF2 against r²SCAN+rVV10": {"on_each_member's_sign": {"agree": 3, "disagree": 0}, "on_each_pair's_order": {"agree": 2, "disagree": 0, "too_close_to_tell": 1}, "mean_difference": -0.09, "mean_absolute_difference_as_percent_of_the_mean_size": 8.1, "mean_absolute_difference_in_changes_between_members_as_percent_of_their_mean_size": 48.0}, "RPBE against r²SCAN+rVV10": {"on_each_member's_sign": {"agree": 3, "disagree": 0}, "on_each_pair's_order": {"agree": 2, "disagree": 1}, "mean_difference": 0.533, "mean_absolute_difference_as_percent_of_the_mean_size": 48.0, "mean_absolute_difference_in_changes_between_members_as_percent_of_their_mean_size": 100.0}, "ωB97M-V on a cluster against r²SCAN+rVV10": {"on_each_member's_sign": {"agree": 3, "disagree": 0}, "on_each_pair's_order": {"agree": 3, "disagree": 0}, "mean_difference": 0.217, "mean_absolute_difference_as_percent_of_the_mean_size": 19.5, "mean_absolute_difference_in_changes_between_members_as_percent_of_their_mean_size": 64.0}}}, {"quantity": "the adsorption energy, in eV", "methods_and_checks": ["Plane-wave PAW DFT on slabs in VASP 6.6.1, with no zero-point terms. A learned potential proposed the structures, r²SCAN+rVV10 converged them, and any other method is a single point on those. Where 17 saddles from the same search were set against experiments, mostly for small molecules on silicon and metals, r²SCAN+rVV10's energy from the gas was off by 0.38 eV on average (70% of their mean size), and too low in 16. Against seven measured activation energies of eliminations from silanes, halodisilanes and germanes in the gas, r²SCAN+rVV10 with zero-point terms was off by 0.18 eV on average (8%), and missed our mark on the changes between like reactions (0.28 eV off, or about 100% of their mean size). On those molecules ωB97M-V (7%) and CCSD(T) (5%) met our marks. The highest step of one atom's removal didn't predict the measured activation energies of eight whole etches of Si and SiO₂, and missed our mark. Three of those, all by halogens or their atoms, had a stage for which no path to a stable product was found, and the other five were off by 0.8 eV on average (about 80%). These checks, and any counts of repeated searches, are from calculations in our DFT code, another code. The quickest 26 of 28 steps that were searched afresh in both codes had the same sort of outcome, though in one a search found only a part of the path. Their r²SCAN+rVV10 barriers and other energies differed by a mean 0.018 eV (under 2%), and by at most 0.05 eV but for two reaction energies (0.13 and 0.28 eV), whose searches probably found different products. The other 2 weren't compared. RPBE has no dispersion term, so can put a state that dispersion binds, as it does a large adsorbed molecule, far too high. The methods' agreement is therefore also counted without it. A value “on a cluster” is a hybrid's on the slab, corrected to the named method on a cluster that is cut from it, and so isn't independent of that hybrid's."], "members": [{"member": "F", "r²SCAN+rVV10": -0.56, "HSE06-D3(BJ)": -0.48, "rev-vdW-DF2": -0.51, "RPBE": -0.2, "ωB97M-V on a cluster": -0.51}, {"member": "Cl", "r²SCAN+rVV10": -0.31, "HSE06-D3(BJ)": -0.33, "rev-vdW-DF2": -0.31, "RPBE": 0.12, "ωB97M-V on a cluster": -0.28}, {"member": "I", "r²SCAN+rVV10": -0.2, "HSE06-D3(BJ)": -0.3, "rev-vdW-DF2": -0.24, "RPBE": 0.0, "ωB97M-V on a cluster": -0.23}], "agreement": {"margin": 0.03, "all methods but RPBE and ωB97M-V on a cluster": {"on_each_member's_sign": {"agree": 3, "disagree": 0}, "on_each_pair's_order": {"agree": 2, "disagree": 0, "too_close_to_tell": 1}}, "all methods": {"on_each_member's_sign": {"agree": 1, "disagree": 1, "too_close_to_tell": 1}, "on_each_pair's_order": {"agree": 2, "disagree": 1}}, "HSE06-D3(BJ) against r²SCAN+rVV10": {"on_each_member's_sign": {"agree": 3, "disagree": 0}, "on_each_pair's_order": {"agree": 2, "disagree": 0, "too_close_to_tell": 1}, "mean_difference": -0.0133, "mean_absolute_difference_as_percent_of_the_mean_size": 18.7, "mean_absolute_difference_in_changes_between_members_as_percent_of_their_mean_size": 50.0}, "rev-vdW-DF2 against r²SCAN+rVV10": {"on_each_member's_sign": {"agree": 3, "disagree": 0}, "on_each_pair's_order": {"agree": 3, "disagree": 0}, "mean_difference": 0.00333, "mean_absolute_difference_as_percent_of_the_mean_size": 8.4, "mean_absolute_difference_in_changes_between_members_as_percent_of_their_mean_size": 25.0}, "RPBE against r²SCAN+rVV10": {"on_each_member's_sign": {"agree": 1, "disagree": 1, "too_close_to_tell": 1}, "on_each_pair's_order": {"agree": 2, "disagree": 1}, "mean_difference": 0.33, "mean_absolute_difference_as_percent_of_the_mean_size": 92.5, "mean_absolute_difference_in_changes_between_members_as_percent_of_their_mean_size": 63.9}, "ωB97M-V on a cluster against r²SCAN+rVV10": {"on_each_member's_sign": {"agree": 3, "disagree": 0}, "on_each_pair's_order": {"agree": 3, "disagree": 0}, "mean_difference": 0.0167, "mean_absolute_difference_as_percent_of_the_mean_size": 10.3, "mean_absolute_difference_in_changes_between_members_as_percent_of_their_mean_size": 22.2}}}, {"quantity": "the reaction energy, in eV", "methods_and_checks": [{"for": ["F", "Cl", "I"], "about": "Plane-wave PAW DFT on slabs in VASP 6.6.1, with no zero-point terms. A learned potential proposed the structures, r²SCAN+rVV10 converged them, and any other method is a single point on those. Where 17 saddles from the same search were set against experiments, mostly for small molecules on silicon and metals, r²SCAN+rVV10's energy from the gas was off by 0.38 eV on average (70% of their mean size), and too low in 16. Against seven measured activation energies of eliminations from silanes, halodisilanes and germanes in the gas, r²SCAN+rVV10 with zero-point terms was off by 0.18 eV on average (8%), and missed our mark on the changes between like reactions (0.28 eV off, or about 100% of their mean size). On those molecules ωB97M-V (7%) and CCSD(T) (5%) met our marks. The highest step of one atom's removal didn't predict the measured activation energies of eight whole etches of Si and SiO₂, and missed our mark. Three of those, all by halogens or their atoms, had a stage for which no path to a stable product was found, and the other five were off by 0.8 eV on average (about 80%). These checks, and any counts of repeated searches, are from calculations in our DFT code, another code. The quickest 26 of 28 steps that were searched afresh in both codes had the same sort of outcome, though in one a search found only a part of the path. Their r²SCAN+rVV10 barriers and other energies differed by a mean 0.018 eV (under 2%), and by at most 0.05 eV but for two reaction energies (0.13 and 0.28 eV), whose searches probably found different products. The other 2 weren't compared. RPBE has no dispersion term, so can put a state that dispersion binds, as it does a large adsorbed molecule, far too high. The methods' agreement is therefore also counted without it. A value “on a cluster” is a hybrid's on the slab, corrected to the named method on a cluster that is cut from it, and so isn't independent of that hybrid's."}, {"for": ["Br"], "about": "Plane-wave PAW DFT on slabs in VASP 6.6.1, with no zero-point terms. A learned potential proposed the structures, r²SCAN+rVV10 converged them, and any other method is a single point on those. Where 17 saddles from the same search were set against experiments, mostly for small molecules on silicon and metals, r²SCAN+rVV10's energy from the gas was off by 0.38 eV on average (70% of their mean size), and too low in 16. Against seven measured activation energies of eliminations from silanes, halodisilanes and germanes in the gas, r²SCAN+rVV10 with zero-point terms was off by 0.18 eV on average (8%), and missed our mark on the changes between like reactions (0.28 eV off, or about 100% of their mean size). On those molecules ωB97M-V (7%) and CCSD(T) (5%) met our marks. The highest step of one atom's removal didn't predict the measured activation energies of eight whole etches of Si and SiO₂, and missed our mark. Three of those, all by halogens or their atoms, had a stage for which no path to a stable product was found, and the other five were off by 0.8 eV on average (about 80%). These checks, and any counts of repeated searches, are from calculations in our DFT code, another code. The quickest 26 of 28 steps that were searched afresh in both codes had the same sort of outcome, though in one a search found only a part of the path. Their r²SCAN+rVV10 barriers and other energies differed by a mean 0.018 eV (under 2%), and by at most 0.05 eV but for two reaction energies (0.13 and 0.28 eV), whose searches probably found different products. The other 2 weren't compared. RPBE has no dispersion term, so can put a state that dispersion binds, as it does a large adsorbed molecule, far too high. The methods' agreement is therefore also counted without it."}], "members": [{"member": "F", "r²SCAN+rVV10": -0.01, "HSE06-D3(BJ)": 0.21, "rev-vdW-DF2": 0.1, "RPBE": 0.43, "ωB97M-V on a cluster": 0.07}, {"member": "Cl", "r²SCAN+rVV10": 0.13, "HSE06-D3(BJ)": 0.2, "rev-vdW-DF2": 0.13, "RPBE": 0.62, "ωB97M-V on a cluster": 0.17}, {"member": "Br", "r²SCAN+rVV10": 0.07, "HSE06-D3(BJ)": 0.07, "rev-vdW-DF2": 0.04, "RPBE": 0.56}, {"member": "I", "r²SCAN+rVV10": 0.12, "HSE06-D3(BJ)": 0.02, "rev-vdW-DF2": 0.05, "RPBE": 0.67, "ωB97M-V on a cluster": 0.1}], "agreement": {"margin": 0.03, "all methods but RPBE and ωB97M-V on a cluster": {"on_each_member's_sign": {"agree": 2, "disagree": 0, "too_close_to_tell": 2}, "on_each_pair's_order": {"agree": 1, "disagree": 3, "too_close_to_tell": 2}}, "all methods": {"on_each_member's_sign": {"agree": 2, "disagree": 0, "too_close_to_tell": 2}, "on_each_pair's_order": {"agree": 1, "disagree": 4, "too_close_to_tell": 1}}, "HSE06-D3(BJ) against r²SCAN+rVV10": {"on_each_member's_sign": {"agree": 2, "disagree": 0, "too_close_to_tell": 2}, "on_each_pair's_order": {"agree": 1, "disagree": 3, "too_close_to_tell": 2}, "mean_difference": 0.0475, "mean_absolute_difference_as_percent_of_the_mean_size": 118.2, "mean_absolute_difference_in_changes_between_members_as_percent_of_their_mean_size": 219.1}, "rev-vdW-DF2 against r²SCAN+rVV10": {"on_each_member's_sign": {"agree": 3, "disagree": 0, "too_close_to_tell": 1}, "on_each_pair's_order": {"agree": 1, "disagree": 2, "too_close_to_tell": 3}, "mean_difference": 0.0025, "mean_absolute_difference_as_percent_of_the_mean_size": 63.6, "mean_absolute_difference_in_changes_between_members_as_percent_of_their_mean_size": 121.3}, "RPBE against r²SCAN+rVV10": {"on_each_member's_sign": {"agree": 3, "disagree": 0, "too_close_to_tell": 1}, "on_each_pair's_order": {"agree": 5, "disagree": 0, "too_close_to_tell": 1}, "mean_difference": 0.493, "mean_absolute_difference_as_percent_of_the_mean_size": 597.0, "mean_absolute_difference_in_changes_between_members_as_percent_of_their_mean_size": 70.2}, "ωB97M-V on a cluster against r²SCAN+rVV10": {"on_each_member's_sign": {"agree": 2, "disagree": 0, "too_close_to_tell": 1}, "on_each_pair's_order": {"agree": 1, "disagree": 0, "too_close_to_tell": 2}, "mean_difference": 0.0333, "mean_absolute_difference_as_percent_of_the_mean_size": 53.8, "mean_absolute_difference_in_changes_between_members_as_percent_of_their_mean_size": 71.4}}}]}